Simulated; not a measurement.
{"formula": "Bi2Te3", "space_group": "P-3m1", "property": "spin–orbit splittings at the band edges", "method": {"name": "r²SCAN with spin–orbit coupling", "program": "dft", "known_error": "In our tests on 11 semiconductors with no atom heavier than tellurium, r²SCAN's split-off energies were typically 5% under the measured ones (in Carrier and Wei, arXiv:cond-mat/0403409), while its gaps are usually too narrow, and its spin splittings have had only one test against measurement (Sakano et al., arXiv:1205.3005)."}, "notes": ["The bands, and so the gap, were made self-consistent with spin–orbit coupling, with no atom moved.", "The crystal has an inversion, which with time reversal keeps every level twofold, so no band's spins are split.", "Coordinates of k are in the reciprocal axes of the conventional cell.", "The remaining notes are on the crystal's structure and ground state.", "The ground state's two gaps alone don't show whether spin–orbit coupling has inverted the bands.", "Without spin–orbit coupling, the gap in r²SCAN+rVV10 of a compound of Pb, Bi or Po can be far wider than the real one, as it is in PbTe and Bi₂Te₃.", "With spin–orbit coupling a gap in r²SCAN+rVV10 is usually too narrow, unless the bands are inverted, so it needn't be nearer the real one than the gap without."], "caution": "Some of these results are doubtful; see the notes after them.", "values": {"r²SCAN_gap_without_the_coupling_eV": 0.88, "r²SCAN_gap_with_the_coupling_eV": 0.1, "valence_top_at": "near k = (0, 0.08, 0.4)", "conduction_bottom_at": "near k = (0, 0, 0.15)", "valence_spin_splitting_meV": 0, "valence_spin_splitting_coefficient_α_eV_Å": 0, "conduction_spin_splitting_meV": 0, "conduction_spin_splitting_coefficient_α_eV_Å": 0}, "measured": ["Measured on Bi2Te3 (rhombohedral tetradymite, R-3m): band gap 0.15 eV (spectroscopy).", "Measured on Bi2Te3 (rhombohedral): band gap 0.15 eV (approximate).", "Measured on Bi2Te3 (tellurobismuthite, R-3m): band gap 0.15 eV."], "structure": {"cell": {"a": 4.376, "c": 10.745}, "sites": [["Bi", "2d", "1/3", "2/3", 0.1907], ["Te", "1a", 0, 0, 0], ["Te", "2d", "1/3", "2/3", 0.6492]], "relaxed_in": "r²SCAN+rVV10", "starting_structure": "a calculated one from the Alexandria database"}, "ground_state": {"method": "r²SCAN+rVV10", "program": "dft", "energy_above_hull_meV_per_atom": 0, "magnetic_order": "none"}, "notes_on_the_results": {"notes": ["In so narrow a gap the coupling may have inverted the bands, which this calculation doesn't check.", "Without the coupling, neither edge is a threefold level that lies clear of the other bands, so no split-off energy is given.", "The remaining notes are on the crystal's structure and ground state.", "The crystal's relaxation began in space group C2/m with 5 atoms in the primitive cell, and ended within 0.03 Å of the higher symmetry of space group P-3m1."]}, "run_times": {"this_property": ["r²SCAN single point, 2 runs (5 atoms): 6 s (54 k-points) and 10 s (243 k-points) on 4 vCPUs (AMD EPYC).", "r²SCAN single point with band energies, 2 runs (5 atoms, 120 k-points): 9 s (bands at 31 k-points) and 18 s (bands at 164 k-points) on 4 vCPUs (AMD EPYC).", "r²SCAN+SOC single point with band energies (5 atoms, 72 k-points, with a search for the band edges over many further k-points): 11 s on 16 vCPUs (AMD EPYC).", "Together these used 5.8 vCPU-minutes."]}}